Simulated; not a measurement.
{"formula": "Ba2YNpO6", "space_group": "C2/m", "property": "effective masses", "method": {"name": "r²SCAN without spin–orbit coupling or phonons, as the bare bands' conductivity masses, averaged over each edge's carriers at 300 K", "program": "The DFT code and BoltzTraP2 26.3.1"}, "notes": ["A carrier's mass is the harmonic mean over directions.", "The distance to the next band is the least at one k-point, among the states within 0.1 eV of the edge.", "The masses are averaged over magnetic domains.", "The moments are held in their order, which a real crystal may have lost at 300 K. Another order, even of nearly the same energy, can halve or double a heavy mass.", "In reality an actinide's 5f bands are much changed by spin–orbit coupling and by correlation, which are left out, so the figures for any edge that is made of them are only a rough guide.", "The remaining notes are on the crystal's structure and ground state.", "A partly filled 5f shell has several states in r²SCAN, and a calculation can end in one that is up to 0.1 eV per atom above the lowest, with another gap and another ranking of the magnetic orders. An order of the 5f electrons can distort a crystal far more here than it really does: in our tests it strained a cubic one by 3.5%.", "The ground state's moments on neptunium are the spins alone, without the orbital moments that spin–orbit coupling brings. The real moments on neptunium, and their order, may be quite different, or they may vanish.", "r²SCAN puts the filled 5f levels of neptunium too high and the empty ones too low, so the real gap may be much wider than r²SCAN's, as it was by 1.5 to 2 eV in our tests of three dioxides.", "With spin–orbit coupling a gap in r²SCAN is usually too narrow, so it needn't be nearer the real one than the gap without.", "r²SCAN can choose the wrong magnetic order, or give one to a crystal that really has none."], "caution": "Some of these results are doubtful; see the notes after them.", "values": {"electron_mass_mₑ": 16, "electron_masses_by_direction_mₑ": {"at 14° from c": 12, "at 14° from the normal to the bc plane": 15, "along b": 26}, "electron_density_of_states_mass_mₑ": 10, "effective_density_of_conduction_states_at_300_K_per_cm3": 8e+20, "distance_to_the_next_conduction_band_of_its_spin_eV": 0.0, "hole_mass_mₑ": 10, "hole_masses_by_direction_mₑ": {"at 11° from c": 4.6, "at 11° from the normal to the bc plane": 23, "along b": 40}, "hole_density_of_states_mass_mₑ": 9.4, "effective_density_of_valence_states_at_300_K_per_cm3": 7.2e+20, "distance_to_the_next_valence_band_of_its_spin_eV": 0.55}, "structure": {"cell": {"a": 10.601, "b": 6.12, "c": 6.189, "beta": 125.44}, "sites": [["Ba", "4i", 0.2511, 0, 0.758], ["Y", "2a", 0, 0, 0], ["Np", "2d", 0, 0.5, 0.5], ["O", "4i", 0.2573, 0, 0.3263], ["O", "8j", 0.0394, 0.2565, 0.7837]], "relaxed_in": "r²SCAN", "starting_structure": "a calculated one from the Alexandria database"}, "ground_state": {"method": "r²SCAN", "program": "dft", "energy_above_hull_meV_per_atom": 0, "magnetic_order": "antiferromagnetic", "kind_of_order_is_decided_in_this_method": false}, "notes_on_the_results": {"notes": ["The gap of these bands, 1.09 eV, is well under HSE06's, 3.09, so their edges may be other states than the real ones, or have other shapes.", "The magnetic cell is twice as large as the crystal's primitive cell. That folds the bands, so the next band can be the same one, brought from another wavevector.", "The remaining notes are on the crystal's structure and ground state.", "The crystal's relaxation began in space group I4/m with 10 atoms in the primitive cell, and didn't keep that symmetry.", "The magnetic order is undecided, since the lowest states are too close to rank with confidence.", "The gap depends on the order: in r²SCAN and on the same k-points, another state, with a net moment of 2.0 μB per formula unit, has a gap that is 0.11 eV narrower."], "on_the_method": {"known_error": "We have no test on magnets or on bands as narrow as its electrons' and holes', whose masses depend strongly on the functional, and whose real carriers often hop as small polarons."}}, "run_times": {"this_property": ["r²SCAN single point with band energies, 5 runs (20 atoms, 108 k-points, spin-polarised): from 70 s (bands at 1 k-point) to 2.5 min (bands at 320 k-points) on 16 vCPUs, summing to 9.0 min.", "BoltzTraP2, band interpolation and Boltzmann transport (20 atoms, 10 bands, 219 irreducible k-points): 5 s on 4 vCPUs (AMD EPYC).", "Together these used 2.4 vCPU-hours."]}}